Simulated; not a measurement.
{"defect": "interstitial C", "place": "1.7 Å into the amorphous InGaZn₄O₇ from interface 2, amorphous InGaZn₄O₇ over amorphous HfO₂", "stack": "amorphous HfO₂ on amorphous InGaZn₄O₇", "series": ["an interstitial at one place by the interface (at atom O188) in a stack of amorphous HfO₂ on amorphous InGaZn₄O₇, by its element", "interstitial C in a stack of amorphous HfO₂ on amorphous InGaZn₄O₇, by its depth at interface 2, amorphous InGaZn₄O₇ over amorphous HfO₂"], "model": "The clean cell has 263 atoms and is 11.0 × 11.0 Å in the plane. It repeats 14 Å of amorphous InGaZn₄O₇ and 12 Å of amorphous HfO₂, with no vacuum. The periodic stack has 14 Å of amorphous InGaZn₄O₇ and 12 Å of amorphous HfO₂, with two abrupt interfaces and no hydrogen. Both glasses were melted and quenched together, with walls to keep their cations from mixing, on the learned potential NEP89, and then annealed on the learned potential PET-MAD, while a restraint kept the layers from polarising along the normal. This one was chosen from 10 that r²SCAN relaxed, by their energies, gaps, built-in fields and odd coordinations. r²SCAN aged it by keeping whichever of 560 local disturbances lowered it, and relaxed its atoms and its period at a fixed area. It is one model of many possible local structures.", "method": "Plane-wave PAW DFT in our DFT code, with waves that fade out about a cutoff of 510 eV and end at 561, the one k-point (¼, ¼, ¼) and 0.01 eV of Gaussian smearing. The meta-GGA r²SCAN and the screened hybrid HSE06 each relaxed all the atoms, at a fixed lattice. The learned potential PET-MAD, which knows no charge, relaxed 124 starts near this site and proposed 32 forms. Rough neutral single points, and then the relaxed states' orbitals, suggested which charges could be stable with the Fermi level between about -0.3 and 4.1 eV on HSE06's scale below. No charge past ±4 was tried, nor past ±2 in a cell that differs from the clean one only by an O atom or an added H. r²SCAN relaxed the likeliest forms, and some that were built by rule, with the charge +4, +3, +2 or 0. In each charge that it held, it also relaxed any new form among the lowest two that another learned potential found from those forms and 32 or more distortions. That search had two rounds, whose starts and forms are counted together, repeats included. The second had more and other distortions, and handed up to twice as many forms to r²SCAN. HSE06 relaxed the lowest of them and further starts, with the charge +4, +3 or +2. Each charge's lowest state was then solved again, in every functional, with a free spin and a search for lower electronic states. A charge counts only if it stays at the defect. Its periodic images are removed by this study's own solution of Komsa and Pasquarello's model, with a Gaussian charge and a fitted dipole between layers of calculated permittivity, lined up at the far atoms. As a check, HSE06 relaxed each state again in a cell of twice the area, without that search. A layer's band edges are calculated apart, in the same functional on a k-mesh, and lined up by the potential at its inner atoms. They are the bulk material's, and lack a thin layer's confinement, though a monolayer's are those of the lone sheet. A crystal's have r²SCAN's shift from spin–orbit coupling, which nothing else has, and a glass's lie in the tails of its bands. No energy has vibrations or temperature.", "known_errors": "Against 10 measured levels of dangling bonds at Si and SiC under SiO₂, HSE06 was 0.58 eV off on average (28% of the gap). That failed our check, as it did no better between like cases than predicting no change. On Si its +1/0 levels were on average 0.31 eV too low (28%), and its 0/−1 levels 0.13 eV too high (12%). On SiC those of a C adatom over a second-layer C, which may not be the measured centre, were 2.01 eV too high (62%). Against 46 measured levels of main-group defects in bulk crystals, placed in the middle of such stacks' channels, HSE06 gave a value for 43, and was 0.13 eV off on average (7% of the gap). That missed our marks, but beat predicting no change between like cases. Against 24 measured levels of transition metals placed likewise, HSE06 was 0.18 eV off on average (13% of the gap). That passed our check. Against 9 measured levels in insulators, which are less surely assigned, HSE06 gave a value for 7, and was 0.54 eV off on average (8% of the insulator's calculated gap), mostly too low. That missed our marks, but beat predicting no change between like cases. Against 36 measured valence offsets at insulators, HSE06 was 0.73 eV off on average (36% of their size), mostly too low. That missed our marks, but beat predicting no change between like cases. HSE06's isotropic hyperfine couplings were a median of 22% from 9 measured ones. That missed our marks, but beat predicting no change between like cases. A 4×4 k-mesh moved r²SCAN's formation energies of seven defects by up to 0.03 eV (about 1%) in a stack on Si that is 12 Å wide, and a Si vacancy's by 0.18 eV (about 5%) in one of 11 Å. The search for forms had one round unless the method says two, and it can miss a lower one, above all in a glass. After one round, a harder search put some charge over 0.1 eV lower in r²SCAN in 18 of 70 random defects, by 0.55 eV on average (19% of those formation energies) and up to 1.3. After two, a third round did so in 8 of 50 others, by 0.47 eV on average (23% of those formation energies) and up to 1.0. A state with fewer than two unpaired electrons had our DFT code's light search for lower electronic states, and its standard one lowered none of 180 such states. In 139 defects, VASP's r²SCAN levels on the same structures differed by 0.02 eV on average (0.8% of the first layer's HSE06 gap).", "notes": ["A cell of twice the area moves HSE06's energy of charge +4 by +0.33 eV, so the values aren't converged to better than that.", "A level within about 1 eV of an edge of amorphous InGaZn₄O₇ may be that of a carrier which the glass traps by itself, beside the defect.", "At a level outside the gap of amorphous InGaZn₄O₇, one of the two charges would in time give its carrier to those bands. It stays at the defect here, since this thin cell's gap is wider or its own atoms hold it."], "conventions": "Edges, levels and orbitals count from each functional's own valence edge of amorphous InGaZn₄O₇, where that layer comes nearest to the defect. A formation energy has the Fermi level there, and exchanges atoms with graphite. A solid element has its r²SCAN structure, a dense k-mesh, and no spin unless it's Cr, Mn, Fe, Co or Ni. Atoms keep their numbers in the clean stack. The near atoms' places count from the defect's centre, with z across the layers. Each is at its periodic image nearest that, so a bond may cross the cell's edge. An IAO charge is an atom's charge in our DFT code's intrinsic atomic orbitals. A distortion includes any shift of whole layers against each other, which so small a cell can exaggerate.", "band_edges_eV": {"HSE06": {"amorphous InGaZn₄O₇": {"valence": 0.0, "conduction": 2.47}, "amorphous HfO₂": {"valence": -0.02, "conduction": 5.53}}, "HISS": {"amorphous InGaZn₄O₇": {"valence": 0.0, "conduction": 3.4}, "amorphous HfO₂": {"valence": -0.05, "conduction": 6.3}}, "TASK": {"amorphous InGaZn₄O₇": {"valence": 0.0, "conduction": 2.25}, "amorphous HfO₂": {"valence": -0.2, "conduction": 5.11}}, "r²SCAN": {"amorphous InGaZn₄O₇": {"valence": 0.0, "conduction": 1.32}, "amorphous HfO₂": {"valence": -0.13, "conduction": 4.31}}}, "lowest held charges as the Fermi level rises through the gap of amorphous InGaZn₄O₇": {"HSE06": ["+4"], "HISS": ["+4"], "TASK": ["+4"], "r²SCAN": ["+4"]}, "charge_transition_levels": [{"charges": "+4/+2", "eV": {"HSE06": 3.51, "HISS": 4.07, "TASK": 2.64, "r²SCAN": 2.49}, "against amorphous InGaZn₄O₇": {"over the conduction edge": ["HSE06", "HISS", "TASK", "r²SCAN"]}, "in_HSE06": {"both_charges_can_be_the_lowest": true, "mass_weighted_distortion_angstrom_root_u": 19.8, "note": "The two charges differ in their bonds, so the distortion and any relaxation energy include that rebonding, which may have a barrier.", "from the edges of amorphous InGaZn₄O₇, eV": {"over_valence": 3.51, "under_conduction": -1.04}, "from the edges of amorphous HfO₂, eV": {"over_valence": 3.54, "under_conduction": 2.02}, "eV in a cell of twice the area": 3.36}}], "charge_states": [{"charge": "+4", "formation_energy_eV": {"HSE06": -9.89, "HISS": -11.93, "r²SCAN": -6.03}, "in_HSE06": {"net_spin_moment_mu_B": 0, "atoms": [{"atom": "C264", "bonds_angstrom": {"O193": 1.263, "O197": 1.269, "O188": 1.289}, "bond_angles_degrees": [116.5, 119.4, 124.0], "iao_charge": 0.74}, {"atom": "Ga3", "bonds_angstrom": {"O67": 1.856, "O130": 1.866, "O110": 1.875, "O204": 1.911}, "bond_angles_degrees": [101.9, 104.4, 105.2, 110.7, 113.0, 121.0], "iao_charge": 1.01, "iao_charge_in_the_clean_stack": 1.01}, {"atom": "O193", "bonds_angstrom": {"C264": 1.263, "Zn51": 1.962, "Zn61": 2.167}, "bond_angles_degrees": [111.8, 119.1, 126.2], "iao_charge": -0.73, "iao_charge_in_the_clean_stack": -1.21}, {"atom": "Zn42", "bonds_angstrom": {"O198": 1.848, "O259": 1.975, "O244": 2.078, "O253": 2.175}, "bond_angles_degrees": [84.3, 91.6, 93.0, 96.3, 112.9, 155.4], "iao_charge": 1.48, "iao_charge_in_the_clean_stack": 1.48}, {"atom": "O188", "bonds_angstrom": {"C264": 1.289, "Hf180": 2.179, "Hf148": 2.281}, "bond_angles_degrees": [99.3, 115.0, 120.5], "iao_charge": -0.56, "iao_charge_in_the_clean_stack": -0.91}, {"atom": "Zn51", "bonds_angstrom": {"O252": 1.946, "O110": 1.961, "O193": 1.962, "O93": 2.062}, "bond_angles_degrees": [95.5, 99.3, 108.8, 109.1, 109.9, 129.1], "iao_charge": 1.49, "iao_charge_in_the_clean_stack": 1.48}, {"atom": "O197", "bonds_angstrom": {"C264": 1.269, "Zn58": 2.233, "In18": 2.25, "Hf148": 2.63}, "bond_angles_degrees": [81.7, 83.9, 102.9, 118.1, 123.6, 147.0], "iao_charge": -0.6, "iao_charge_in_the_clean_stack": -1.1}, {"atom": "O226", "bonds_angstrom": {"Zn30": 1.927, "Zn38": 2.005, "Hf148": 2.223, "In18": 2.426}, "bond_angles_degrees": [87.0, 90.0, 103.1, 103.4, 114.6, 150.6], "iao_charge": -1.16, "iao_charge_in_the_clean_stack": -1.25}], "new_bonds_angstrom": {"Ga3–O67": 1.86, "In18–O226": 2.43, "Zn42–O244": 2.08, "Zn42–O253": 2.17, "Zn51–O93": 2.06, "Zn51–O110": 1.96, "Zn59–O122": 2.23, "Zn60–O74": 2.07, "O188–C264": 1.29, "O193–C264": 1.26, "O197–C264": 1.27}, "broken_bonds_angstrom": {"Ga3–O193": 3.42, "Zn42–O188": 2.69, "Zn42–O193": 3.3, "Zn51–O197": 3.24, "Zn51–O226": 3.4, "Zn60–O223": 2.71}, "largest_move_of_a_host_atom_angstrom": {"within 5 Å": 1.53, "beyond": 0.63}, "included_correction_for_periodic_images_eV": 0.65, "near_atoms_angstrom": {"O193": [0.7, -0.45, 0.54], "C264": [1.1, 0.07, -0.54], "O188": [0.25, 0.33, -1.47], "O259": [-1.3, -1.77, -1.02], "Zn42": [-2.31, -0.09, -0.78], "O197": [2.32, 0.33, -0.79], "Zn61": [0.07, -2.5, 0.25], "Zn51": [1.19, 0.38, 2.25], "Zn38": [-0.86, 2.53, 0.34], "O226": [1.04, 2.63, -0.3], "O93": [-0.15, 1.95, 2.25], "O198": [-2.51, 1.71, -0.4], "Hf180": [-0.39, -1.23, -2.85], "Hf148": [1.31, 2.1, -2.45], "O90": [1.87, -2.92, -0.36], "O130": [-0.87, -2.79, 1.93], "O253": [-2.0, 0.15, -2.92], "O204": [-2.03, -0.08, 2.91], "O252": [2.77, 1.49, 1.99], "Zn58": [3.31, -1.66, -0.55], "Ga3": [-0.92, -1.57, 3.34], "O110": [0.76, -0.83, 3.73], "In18": [3.4, 2.15, -0.01], "O244": [-4.12, -1.06, -1.04], "Zn30": [1.42, 4.52, -0.25], "O67": [-1.91, -2.42, 4.65]}}, "change of HSE06's formation energy in a cell of twice the area, eV": 0.33, "higher_forms_without_the_electronic_search": {"HSE06": [{"eV_higher": 0.07, "net_spin_moment_mu_B": 0, "new_bonds_angstrom": {"Ga3–O67": 1.89, "In18–O226": 2.38, "Zn42–O244": 2.09, "Zn42–O253": 2.18, "Zn51–O110": 2.05, "Zn51–O223": 2.09, "Zn59–O122": 2.28, "Zn60–O74": 1.95, "Hf179–O198": 2.65, "O188–C264": 1.29, "O193–C264": 1.26, "O197–C264": 1.28}, "broken_bonds_angstrom": {"Ga3–O193": 3.25, "In12–O130": 2.55, "Zn42–O188": 2.68, "Zn42–O193": 3.43, "Zn51–O197": 2.96, "Zn51–O226": 4.06, "Zn60–O223": 2.87}}], "r²SCAN": [{"eV_higher": 0.08, "net_spin_moment_mu_B": 0, "new_bonds_angstrom": {"In18–O226": 2.39, "Zn42–O244": 2.11, "Zn42–O253": 2.19, "Zn51–O110": 2.05, "Zn51–O223": 2.08, "Zn60–O74": 1.95, "Hf179–O198": 2.71, "O188–C264": 1.3, "O193–C264": 1.26, "O197–C264": 1.29}, "broken_bonds_angstrom": {"Ga3–O193": 3.22, "Zn42–O188": 2.64, "Zn42–O193": 3.39, "Zn51–O197": 2.95, "Zn51–O226": 4.06, "Zn60–O223": 2.86}}, {"eV_higher": 0.22, "net_spin_moment_mu_B": 0, "new_bonds_angstrom": {"Zn30–O263": 2.09, "Zn42–O244": 2.12, "Zn42–O253": 2.14, "Zn51–O93": 2.09, "Zn51–O110": 1.97, "Zn60–O74": 2.06, "O188–C264": 1.39, "O193–C264": 1.35, "O197–C264": 1.41, "O226–C264": 1.41}, "broken_bonds_angstrom": {"Ga3–O193": 3.41, "Zn30–O226": 2.8, "Zn42–O188": 2.67, "Zn42–O193": 3.2, "Zn51–O197": 3.3, "Zn51–O226": 2.94, "Zn60–O223": 2.74}}, {"eV_higher": 0.9, "net_spin_moment_mu_B": 0, "new_bonds_angstrom": {"In18–O226": 2.28, "Zn38–O193": 2.1, "Zn42–O244": 1.96, "Zn42–O253": 2.12, "Zn51–O93": 2.04, "Zn51–O110": 2.04, "Zn60–O74": 2.14, "Zn61–O134": 2.07, "Zn61–O197": 2.19, "Hf179–O198": 2.33, "Hf180–O214": 2.41, "O188–C264": 1.41, "O193–C264": 1.35, "O197–C264": 1.39, "O259–C264": 1.42}, "broken_bonds_angstrom": {"Ga3–O193": 3.53, "In18–O197": 3.9, "Zn25–O87": 2.64, "Zn30–O126": 3.06, "Zn41–O73": 2.55, "Zn42–O188": 3.2, "Zn42–O259": 2.67, "Zn51–O193": 2.61, "Zn51–O226": 3.25, "Zn61–O193": 3.41, "Hf148–O197": 4.09, "Hf155–O259": 3.18}}]}}, {"charge": "+2", "formation_energy_eV": {"HSE06": -2.86, "HISS": -3.79, "r²SCAN": -1.06}, "in_HSE06": {"net_spin_moment_mu_B": 0, "atoms": [{"atom": "C264", "bonds_angstrom": {"O193": 1.24, "O188": 1.315, "Zn51": 1.927}, "bond_angles_degrees": [110.1, 119.2, 128.5], "iao_charge": 0.07}, {"atom": "Ga3", "bonds_angstrom": {"O110": 1.82, "O130": 1.874, "O204": 1.913, "O67": 1.921}, "bond_angles_degrees": [95.6, 102.4, 110.7, 112.2, 115.0, 118.1], "iao_charge": 1.03, "iao_charge_in_the_clean_stack": 1.01}, {"atom": "O193", "bonds_angstrom": {"C264": 1.24, "Zn42": 1.97}, "bond_angles_degrees": [108.2], "iao_charge": -0.57, "iao_charge_in_the_clean_stack": -1.21}, {"atom": "Zn42", "bonds_angstrom": {"O198": 1.884, "O244": 1.955, "O193": 1.97, "O253": 2.073}, "bond_angles_degrees": [93.1, 94.4, 98.2, 119.3, 122.6, 126.7], "iao_charge": 1.48, "iao_charge_in_the_clean_stack": 1.48}, {"atom": "O188", "bonds_angstrom": {"C264": 1.315, "Hf180": 2.13, "Hf148": 2.409}, "bond_angles_degrees": [109.8, 120.1, 128.1], "iao_charge": -0.55, "iao_charge_in_the_clean_stack": -0.91}, {"atom": "O259", "bonds_angstrom": {"Zn61": 1.947, "Hf180": 2.021, "Hf155": 2.168}, "bond_angles_degrees": [103.1, 120.9, 135.2], "iao_charge": -0.96, "iao_charge_in_the_clean_stack": -1.05}, {"atom": "Zn51", "bonds_angstrom": {"O252": 1.897, "C264": 1.927, "O197": 2.084, "O226": 2.218}, "bond_angles_degrees": [77.3, 88.0, 89.7, 94.1, 95.8, 174.5], "iao_charge": 1.39, "iao_charge_in_the_clean_stack": 1.48}, {"atom": "Zn61", "bonds_angstrom": {"O259": 1.947, "O90": 1.97, "O130": 2.006, "O134": 2.161}, "bond_angles_degrees": [78.6, 88.3, 108.0, 112.2, 133.8, 135.1], "iao_charge": 1.48, "iao_charge_in_the_clean_stack": 1.48}], "new_bonds_angstrom": {"Ga3–O67": 1.92, "Zn42–O244": 1.96, "Zn42–O253": 2.07, "Zn51–C264": 1.93, "Zn60–O74": 2.25, "Zn61–O134": 2.16, "Hf179–O198": 2.46, "O188–C264": 1.32, "O193–C264": 1.24}, "broken_bonds_angstrom": {"Ga3–O193": 3.07, "Zn42–O188": 2.65, "Zn42–O259": 2.79, "Zn51–O193": 2.87, "Zn61–O193": 2.83}, "largest_move_of_a_host_atom_angstrom": {"within 5 Å": 1.27, "beyond": 0.33}, "included_correction_for_periodic_images_eV": 0.2, "near_atoms_angstrom": {"C264": [0.0, 0.0, 0.0], "O193": [-1.08, -0.36, 0.48], "O188": [0.1, 0.15, -1.3], "Zn51": [1.48, 0.86, 0.89], "Zn42": [-2.5, 0.03, -0.82], "O197": [2.6, 0.71, -0.87], "Zn38": [-0.96, 2.68, 0.35], "O259": [-1.08, -2.33, -1.28], "O226": [0.94, 2.72, -0.19], "Zn61": [0.05, -2.94, 0.18], "Hf180": [-0.31, -1.28, -2.83], "O93": [-0.33, 2.18, 2.23], "O198": [-2.48, 1.91, -0.69], "Hf148": [1.42, 1.95, -2.21], "Zn58": [3.07, -1.2, -0.58], "O90": [1.93, -2.76, -0.39], "O253": [-2.04, 0.06, -2.84], "O130": [-0.88, -2.82, 1.95], "O204": [-2.07, -0.06, 3.03], "Ga3": [-0.88, -1.53, 3.31], "O252": [2.85, 1.68, 1.91], "O110": [0.73, -0.94, 3.94], "O244": [-4.08, -1.11, -1.04], "Hf155": [-3.11, -2.75, -1.94], "O134": [0.86, -4.84, 0.8], "O67": [-1.93, -2.37, 4.68]}}, "change of HSE06's formation energy in a cell of twice the area, eV": 0.02, "higher_forms_without_the_electronic_search": {"HSE06": [{"eV_higher": 0.07, "net_spin_moment_mu_B": 0, "new_bonds_angstrom": {"Ga3–O67": 1.99, "Zn51–O93": 2.1, "Zn51–O110": 2.18, "Zn58–C264": 2.06, "Zn60–O74": 2.14, "O188–C264": 1.3, "O197–C264": 1.28}, "broken_bonds_angstrom": {"Zn30–O126": 2.98, "Zn42–O188": 2.64, "Zn51–O197": 3.6, "Zn51–O226": 3.16, "Zn58–O197": 2.6, "Zn60–O223": 2.7}}], "r²SCAN": [{"eV_higher": 0.08, "net_spin_moment_mu_B": 0, "new_bonds_angstrom": {"Zn51–O93": 2.1, "Zn51–O110": 2.19, "Zn52–O126": 2.27, "Zn58–C264": 2.04, "Zn60–O74": 2.13, "O188–C264": 1.31, "O197–C264": 1.29}, "broken_bonds_angstrom": {"Zn30–O126": 2.96, "Zn42–O188": 2.63, "Zn51–O197": 3.59, "Zn51–O226": 3.13, "Zn58–O197": 2.59, "Zn60–O223": 2.7}}, {"eV_higher": 0.12, "net_spin_moment_mu_B": 0, "new_bonds_angstrom": {"In18–O226": 2.25, "Zn38–C264": 2.13, "Zn42–O244": 2.05, "Zn42–O253": 2.12, "Zn51–O93": 2.03, "Zn51–O110": 1.98, "Zn54–O120": 2.12, "Zn59–O122": 2.25, "Zn60–O74": 2.07, "Hf179–O198": 2.36, "Hf180–O214": 2.61, "Hf183–O197": 2.27, "O188–C264": 1.32, "O193–C264": 1.29}, "broken_bonds_angstrom": {"Ga3–O193": 3.21, "Zn42–O188": 2.92, "Zn42–O193": 3.33, "Zn51–O197": 4.34, "Zn51–O226": 3.28, "Zn60–O223": 2.8, "O119–Hf171": 3.0, "Hf147–O229": 2.87}}]}}], "charges_tried_and_not_held": {"HSE06": {"+3": "the charge or a change of bonds went elsewhere in the stack"}, "r²SCAN": {"+3": "an electron lay in the stack's own empty states, wholly or in part", "0": "an electron lay in the stack's own empty states, wholly or in part"}}, "agreement_of_the_functionals": {"formation_energies_of_one_sign": "2 of 2"}, "run_times": ["r²SCAN relaxation in our DFT code, 20 runs (263 to 264 atoms): 108 to 2,094 s each on 16 vCPUs (AMD EPYC, AMD EPYC 9755, Intel Xeon, Intel Xeon 6975P-C).", "search of the defect's forms with the learned potential PET-MAD, 2 runs (264 atoms): 725 to 792 s each on 16 vCPUs (AMD EPYC, Intel Xeon).", "r²SCAN single point with a search for lower states in our DFT code, 4 runs (263 to 264 atoms): 173 to 413 s each on 32 vCPUs (AMD EPYC, Intel Xeon).", "r²SCAN rough single points on the proposed forms in our DFT code, 8 runs (264 atoms): 208 to 312 s each on 16 vCPUs (AMD EPYC, Intel Xeon, Intel Xeon 6975P-C).", "relaxations with a learned potential, and not DFT, 4 runs (264 atoms): 14 to 27 s each on one shared H100.", "HSE06 relaxation in our DFT code, 2 runs (263 to 526 atoms): 42 to 44 s each on one H200.", "HSE06 single point with a search for lower states in our DFT code (263 atoms): 1,211 s on 32 vCPUs (AMD EPYC).", "HSE06 relaxation in our DFT code, 4 runs (264 atoms): 545 to 786 s each on 32 vCPUs (AMD EPYC, Intel Xeon).", "HSE06 relaxation in our DFT code, 3 runs (264 to 527 atoms): 79 to 108 s each on one H100.", "HSE06 single point with a search for lower states in our DFT code, 2 runs (264 atoms): 70 to 72 s each on one H100.", "HISS single point with a search for lower states in our DFT code, 2 runs (264 atoms): 93 to 109 s each on one H100.", "HISS single point with a search for lower states in our DFT code (263 atoms): 1,617 s on 32 vCPUs (AMD EPYC).", "TASK single point with a search for lower states in our DFT code, 2 runs (264 atoms): 20 to 23 s each on one H100.", "TASK single point with a search for lower states in our DFT code (263 atoms): 174 s on 32 vCPUs (AMD EPYC).", "r²SCAN relaxation in our DFT code (263 atoms): 31 s on one H100."]}